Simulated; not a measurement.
{"title": "On bare amorphous Al₂O₃, ZrCl₄ converts the oxide: one Al atom leaves with Cl ligands, and the rest of the reagent stays", "sort": "conversion", "process": "A model of a step in thermal atomic layer etching. Materials and reagents are varied systematically, so this pair needn't be a known or workable etch.", "surface": "bare amorphous Al₂O₃. The reacting atom is one of the top Al atoms, chosen for its low coordination. It starts with 3 O as neighbours.", "notation": "Each energy is that of its equation's right side less the left, so it's negative where energy is released. What isn't in square brackets is a gas.", "series": [{"series": "On oxides, ZrCl₄ converts the oxide: a metal atom leaves with Cl ligands, and the rest of the reagent stays", "what_changes": "the surface", "here": "bare amorphous Al₂O₃"}, {"series": "On bare amorphous Al₂O₃, a reagent converts the oxide: one Al atom leaves with Cl ligands, and the rest of the reagent stays", "what_changes": "the reagent", "here": "ZrCl₄"}, {"series": "On bare amorphous Al₂O₃, MCl₄ converts the oxide: one Al atom leaves with Cl ligands, and the rest of the reagent stays", "what_changes": "the central atom M", "here": "Zr"}], "method": {"slab": "The slab was cut from a glass that the learned potential PET-MAD-S 1.6 quenched from the melt, and that r²SCAN+rVV10 relaxed to zero stress. Its lower part is held, and carries three split water molecules. That potential placed the water, and annealed the slab, and r²SCAN+rVV10 then chose among several forms. For this record DFT relaxed all but the 52 held atoms of the slab's 99 (Al₃₆H₆O₅₇), in a periodic cell of 10.36 by 10.70 Å at 90° (1.11 nm²) that is 30 Å high.", "dft": "Plane-wave PAW DFT in our DFT code, with a cutoff of 570 eV (around which the plane waves fade out), the Γ point alone, Gaussian smearing of 0.02 eV and a dipole correction. Each gas is one molecule in a box, at the same cutoff. Structures were converged on r²SCAN+rVV10's own forces, to 0.03 eV/Å unless a doubt says otherwise, by our optimiser, in which a learned potential only chooses the next point. Each energy is then a single point with a search for lower electronic states, magnetic ones included. The values in HSE06-D3(BJ), rev-vdW-DF2, RPBE and ωB97M-V are such single points on r²SCAN+rVV10's structures, and not those methods' own minima or saddles. RPBE has no dispersion term, so can put a state that dispersion binds, as it does a large adsorbed molecule, far too high.", "search": "Each changed surface was searched with the potential PET-MAD-S 1.6, learned from r²SCAN without spin, with D3(BJ) added, in 432 relaxations from random starts, short hot dynamics, ligands placed anew and hops of anions. Only forms in which every ligand is whole and bonded to some metal atom or the new centre, and no other metal atom has moved by over 1.6 Å, were counted. Those counts include a deeper search, from new starts and with more moves of anions, for the surface with 1 Zr in place of its Al atom, and 1 Cl adsorbed. Molecules' shapes and spins were searched with the learned potential OrbMol-v2. DFT relaxed the lowest one or few of each, and its own lowest is given. A lower form may exist."}, "known_errors": ["This sort of step hasn't been checked against measurements on surfaces.", "A search with twice the effort and another seed led DFT to a form of one of the changed surfaces over 0.1 eV lower in 11 of 46 repeated cases (by up to 1.33 eV). Those repeats were made without any deeper search. On halides, slabs with 1.5 to 2.1 times the atoms changed 12 cases' energies by 0.076 eV on average (2.1% of their mean size), and by at most 0.22. VASP, on the same structures and where it found the same total moments, changed 26 cases' energies by 0.035 eV on average (1.3% of their mean size), and by at most 0.18. A finer k-mesh changed 24 cases' energies by 0.007 eV on average (0.2% of their mean size), and by at most 0.08.", "With two or more ligands on the atom, one search alone can miss a far lower form. ", "Molecules and crystals passed our check of the changes between like cases, against measured or tabulated enthalpies, which include the vibrations that these energies lack. r²SCAN+rVV10's mean errors, with their shares of the enthalpies' mean size, were 0.17 eV (5%) for 19 sublimations of halides, 0.10 eV (9%) for 13 gaseous dimers and adducts, 0.31 eV (33%) for 9 gas reactions that each exchange two to four F for Cl (half of it from InF₃ alone) and 0.33 eV (35%) for 4 reactions that form gaseous acetylacetonates. In the first two groups its values mostly lie above the enthalpies. On r²SCAN+rVV10's structures the four shares were 4, 8, 50 and 52% in HSE06-D3(BJ); 11, 10, 39 and 46% in rev-vdW-DF2; 43, 42, 41 and 53% in RPBE; 4, 5, 35 and 24% in ωB97M-V.", "Energies are electronic ones, extrapolated to no smearing, with no zero-point, thermal or entropy terms and no spin–orbit coupling. They hold for this slab and coverage, and the slab's size wasn't varied for this case.", "These are differences between minima. No barrier was calculated, nor any decomposition of the ligands, and each gas is the one written molecule, though some would condense or form larger ones.", "A conversion counts from the free reagent and the bare surface, so it includes the binding of all that stays. The merely adsorbed reagent may lie far lower, so a negative value doesn't show that the oxide is etched."], "doubts": ["This is one patch of 1.1 nm² of one glass, whose sites differ from each other and from other patches'."], "values": [{"quantity": "energy of the conversion", "definition": "[the starting surface] + ZrCl₄ → [the surface with 1 Zr in place of its Al atom, and 1 Cl adsorbed] + AlCl₃", "eV": {"r²SCAN+rVV10": -0.05, "HSE06-D3(BJ)": -0.23, "rev-vdW-DF2": -0.05, "RPBE": -0.1, "ωB97M-V": -0.16}, "agreement": "The 4 methods with dispersion agree on the sign, and span 0.18 eV. RPBE, without dispersion, has the same sign as r²SCAN+rVV10."}], "states": {"about": "All of these are r²SCAN+rVV10's, unless a key names another method. An atom's number is its place in the cell, and a bonded neighbour is any atom within about 1.3 times the sum of the covalent radii. A slab's gap and edges are those of the whole thin slab at its k-points, surface states and underside included, so they aren't the material's own. Where a molecule has no bound empty level, its LUMO is a state of its box. The dipole is the whole cell's, and is positive where its positive end is on top. Numbers differ from state to state. Positions are those of the reacting atom, its ligands and their bonded neighbours, or of the atoms around a vacancy, with the vacuum along +z.", "each": [{"state": "the starting surface", "formula": "Al₃₆H₆O₅₇", "bonded_neighbours_Å": {"Al88": "O71 1.67, O82 1.67, O61 1.76"}, "bonds_that_tie_it_to_the_surface_Å": {"Al88": [1.67, 1.67, 1.76]}, "bader_charges_e": {"Al88": 2.54}, "gap_eV": {"r²SCAN+rVV10": 4.33, "HSE06-D3(BJ)": 5.39}, "band_edges_from_the_vacuum_eV": {"r²SCAN+rVV10": {"highest_filled": -7.2, "lowest_empty": -2.87}, "HSE06-D3(BJ)": {"highest_filled": -8.03, "lowest_empty": -2.64}}, "dipole_e_Å": -0.65, "positions_Å": "O61 0.70 5.59 14.79; O71 -1.60 6.80 16.09; O82 1.18 8.15 15.52; Al88 -0.02 6.99 15.59"}, {"state": "ZrCl₄", "formula": "ZrCl₄", "bonded_neighbours_Å": {"Zr1": "Cl5 2.32, Cl2 2.32, Cl4 2.32, Cl3 2.32"}, "bader_charges_e": {"Zr1": 2.35, "Cl5": -0.59}}, {"state": "the surface with 1 Zr in place of its Al atom, and 1 Cl adsorbed", "formula": "Al₃₅ZrH₆O₅₇Cl", "other_starts_relaxed_by_dft_lie_higher_by_eV": [0.24, 0.28], "bonded_neighbours_Å": {"Zr99": "O71 1.89, O82 1.93, O61 2.05, Cl100 2.38"}, "bonds_that_tie_it_to_the_surface_Å": {"Zr99": [1.89, 1.93, 2.05]}, "ligands'_bonds_to_metal_atoms_Å": ["Cl: Cl100–Zr99 2.38"], "bader_charges_e": {"Zr99": 2.54, "Cl100": -0.68}, "gap_eV": {"r²SCAN+rVV10": 4.42, "HSE06-D3(BJ)": 5.48}, "band_edges_from_the_vacuum_eV": {"r²SCAN+rVV10": {"highest_filled": -7.65, "lowest_empty": -3.23}, "HSE06-D3(BJ)": {"highest_filled": -8.48, "lowest_empty": -2.99}}, "dipole_e_Å": -0.87, "positions_Å": "O61 0.74 5.53 14.84; O71 -1.72 6.80 16.18; O82 1.20 8.17 15.60; Zr99 0.16 6.74 16.38; Cl100 1.01 5.99 18.48"}, {"state": "AlCl₃", "formula": "AlCl₃", "bonded_neighbours_Å": {"Al1": "Cl3 2.07, Cl2 2.07, Cl4 2.07"}, "bader_charges_e": {"Al1": 2.44, "Cl2": -0.81, "Cl3": -0.81, "Cl4": -0.81}, "homo_lumo_gap_eV": {"r²SCAN+rVV10": 6.52, "HSE06-D3(BJ)": 7.15}, "positions_Å": "Al1 7.82 7.93 7.70; Cl2 9.74 7.46 7.12; Cl3 6.27 7.79 6.35; Cl4 7.44 8.53 9.64"}]}, "run_times": ["r²SCAN+rVV10 relaxation in our DFT code, with the learned potential PET-MAD choosing the steps, 4 runs (99 to 100 atoms): 51 to 105 s each on 16 vCPUs (AMD EPYC, Intel Xeon).", "r²SCAN+rVV10 single point in our DFT code, with a search for lower electronic states, 4 runs (99 to 100 atoms): 53 to 120 s each on 16 vCPUs (AMD EPYC, Intel Xeon).", "search for low forms with the learned potential PET-MAD and D3(BJ), 4 runs (100 to 101 atoms): 1,487 to 3,011 s each on 16 vCPUs (AMD EPYC, Intel Xeon).", "search for low forms with the learned potential PET-MAD and D3(BJ), 2 runs (99 atoms): 2,168 to 2,262 s each on 32 vCPUs (AMD EPYC).", "rev-vdW-DF2 single point in our DFT code, with a search for lower electronic states, 2 runs (99 to 100 atoms): 33 to 41 s each on 16 vCPUs (AMD EPYC).", "RPBE single point in our DFT code, with a search for lower electronic states, 2 runs (99 to 100 atoms): 36 to 66 s each on 16 vCPUs (AMD EPYC, Intel Xeon).", "HSE06-D3(BJ) single point in our DFT code, with a search for lower electronic states (99 atoms): 18 s on one H200.", "ωB97M-V single point in our DFT code, with a search for lower electronic states (99 atoms): 24 s on one H200.", "search for a molecule's low forms with the learned potential OrbMol-v2, 2 runs (4 to 5 atoms): 10 to 11 s each on 8 vCPUs (AMD EPYC, Intel Xeon).", "r²SCAN+rVV10 relaxation of a molecule in our DFT code, with the learned potential OrbMol-v2 choosing the steps, 2 runs (4 to 5 atoms): 15 to 17 s each on 16 vCPUs (AMD EPYC).", "r²SCAN+rVV10 single point of a molecule in our DFT code, with a search for lower electronic states, 2 runs (4 to 5 atoms): 30 to 36 s each on 8 vCPUs (AMD EPYC).", "rev-vdW-DF2 single point of a molecule in our DFT code, with a search for lower electronic states, 2 runs (4 to 5 atoms): 20 to 22 s each on 8 vCPUs (AMD EPYC).", "RPBE single point of a molecule in our DFT code, with a search for lower electronic states, 2 runs (4 to 5 atoms): 10 s each on 8 vCPUs (AMD EPYC).", "HSE06-D3(BJ) single point of a molecule in our DFT code, with a search for lower electronic states (5 atoms): 12 s on one H200.", "ωB97M-V single point of a molecule in our DFT code, with a search for lower electronic states (5 atoms): 21 s on one H100.", "HSE06-D3(BJ) single point in our DFT code, with a search for lower electronic states (100 atoms): 351 s on 16 vCPUs (Intel Xeon).", "ωB97M-V single point in our DFT code, with a search for lower electronic states (100 atoms): 1,078 s on 16 vCPUs (Intel Xeon).", "HSE06-D3(BJ) single point of a molecule in our DFT code, with a search for lower electronic states (4 atoms): 23 s on 8 vCPUs (AMD EPYC).", "ωB97M-V single point of a molecule in our DFT code, with a search for lower electronic states (4 atoms): 54 s on 8 vCPUs (AMD EPYC)."]}